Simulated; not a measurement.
{"formula": "LiBa3Ir2O9", "space_group": "P6_3/mmc", "property": "Mössbauer parameters", "of": {"nucleus": "193Ir"}, "method": {"name": "r²SCAN", "program": "dft", "known_error": "These runs use the DFT code's usual PAW data, as the ground state did."}, "notes": ["The hyperfine field rests on the calculated magnetic order, leaves out its orbital and dipolar parts, which can be as large, and isn't given as a value. It has hardly been tested at this nucleus, and may be several times off.", "Spin–orbit coupling is left out, which can move the gradients at and beside Ir. In our tests it moved some heavy elements' by next to nothing, and Bi's in Bi₂Se₃ by over half.", "The gradients are those of the magnetic state, whose order, uneven filling of the orbitals or slight distortion can give a site a gradient or an asymmetry that the structure's symmetry forbids.", "The gradient at Ir depends on how its open d shell is filled, which spin–orbit coupling, left out here, can change. In our tests on four salts of Fe with nearly degenerate d orbitals, the splittings were mostly 1.6 to 3 times too large.", "The remaining notes are on the crystal's structure and ground state.", "The magnetic orders were compared without spin–orbit coupling, which is strong on Ir, and can change which is lowest.", "r²SCAN can choose the wrong magnetic order, or give one to a crystal that really has none."], "caution": "The crystal's structure or ground state is in some doubt; see the notes after the results.", "structure": {"cell": {"a": 5.795, "c": 14.269}, "sites": [["Li", "2a", 0, 0, 0], ["Ba", "2b", 0, 0, 0.25], ["Ba", "4f", "1/3", "2/3", 0.086], ["Ir", "4f", "1/3", "2/3", 0.6533], ["O", "6h", 0.5168, 0.0336, 0.25], ["O", "12k", 0.1735, 0.347, 0.5837]], "relaxed_in": "r²SCAN", "starting_structure": "a measured one from the Crystallography Open Database"}, "values": {"sites": {"Ir": {"isomer_shift_mm_per_s": 0.44, "quadrupole_splitting_mm_per_s": 2.18, "Vzz_1e21_V_per_m2": 14.0, "asymmetry": 0.26, "Vzz_axis": "towards a neighbouring O", "contact_hyperfine_field_T": null}}}, "ground_state": {"method": "r²SCAN", "program": "dft", "energy_above_hull_meV_per_atom": 0, "magnetic_order": "antiferromagnetic", "kind_of_order_is_decided_in_this_method": false}, "notes_on_the_results": {"notes": ["The parameters are for atoms at rest. Velocities are for the γ ray of 73 keV. The splitting has the sign of eQVzz, for the ground level's tabulated quadrupole moment Q of +751 mb (Stone, IAEA, INDC(NDS)-0833, 2021).", "At Ir the calculation gives a contact hyperfine field of size 72.1 T.", "By Löwdin's projections in the DFT code, Ir's d orbitals hold 6.75 electrons, and dxy + dx²−y² − (dxz + dyz)/2 − dz² is +0.23, with z along the axis of Vzz. These counts move charge from anions to cations, so they compare only between sites with like neighbours, and to about 0.03 electron. A positive imbalance makes Vzz more positive, but uneven p orbitals, which aren't counted, often outweigh it.", "The isomer shift is against Ir metal, from the density at the nucleus by a straight line that is fitted to the measured shifts of 7 sites. So few sites make the known error itself unsure, and five of them are complex ions, which we calculated in salts of our own choice.", "The remaining notes are on the crystal's structure and ground state.", "The magnetic order is undecided, since the states that were compared may fill their orbitals differently.", "In its magnetic order, a distortion strains the crystal by up to 0.5% and shifts atoms by up to 0.07 Å, which is averaged out in the structure that is given.", "Without a U, the gap in r²SCAN of a compound with moments on an open d shell can be several times too narrow.", "We don't give the band gap with spin–orbit coupling, which is in doubt."]}, "run_times": {"this_property": ["r²SCAN single point with electric field gradients (60 atoms, 48 k-points, spin-polarised): 57 s on 16 vCPUs (Intel Xeon).", "r²SCAN single point (60 atoms, 48 k-points, spin-polarised): 2.4 min on 16 vCPUs (AMD EPYC).", "Together these used 54 vCPU-minutes."]}}